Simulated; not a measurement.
{"formula": "PdSiP", "space_group": "C2/m", "property": "band gap", "method": {"name": "HSE06, without phonons or spin–orbit coupling", "program": "dft", "known_error": "In our tests HSE06 closed several narrow gaps, of up to 0.3 eV, and an optical one of 0.75 eV. A zero can also be false where the real crystal has a lower symmetry."}, "structure": {"cell": {"a": 11.901, "b": 3.505, "c": 5.765, "beta": 118.77}, "sites": [["Pd", "4i", 0.0197, 0, 0.2598], ["Si", "4i", 0.1817, 0, 0.1393], ["P", "4i", 0.1827, 0, 0.7076]], "relaxed_in": "r²SCAN", "starting_structure": "a calculated one from the Alexandria database"}, "values": {"band_gap_eV": 0.0}, "ground_state": {"method": "r²SCAN", "program": "dft", "energy_above_hull_meV_per_atom": 89, "band_gap_eV": 0.0, "magnetic_order": "none"}, "notes_on_the_results": {"notes": ["The valence and conduction bands overlap, by at least 0.39 eV."]}, "run_times": {"this_property": ["HSE06 single point with band energies (6 atoms, 135 k-points, bands at 8 k-points): 15 s on 16 vCPUs (Intel Xeon)."]}}